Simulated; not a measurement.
{"formula": "CaHfTeO6", "space_group": "P-31c", "property": "refractive index and optical absorption", "method": {"name": "r²SCAN by independent particles, moved to HSE06's gap, without excitons, local fields, phonons or spin–orbit coupling", "program": "dft", "known_error": "In our tests on 54 crystals with direct gaps over 1.2 eV, it missed the refractive index measured below the gap by 3% on average, while Abbe numbers were about a quarter too high, and absorption near the edge was often only half the measured."}, "notes": ["If p, d or f levels of Te form a band edge, spin–orbit coupling mixes them, which can brighten a weak or forbidden transition, though not one that parity forbids, and can shrink the spread between polarisations.", "The remaining notes are on the crystal's structure and ground state.", "The gap in r²SCAN is typically 20 to 30% too narrow, by our tests."], "structure": {"cell": {"a": 5.349, "c": 9.855}, "sites": [["Ca", "2b", 0, 0, 0], ["Hf", "2c", "1/3", "2/3", 0.25], ["Te", "2d", "2/3", "1/3", 0.25], ["O", "12i", 0.0223, 0.3794, 0.641]], "relaxed_in": "r²SCAN", "starting_structure": "a calculated one from the Alexandria database"}, "values": {"refractive_index_at_long_wavelengths": 1.85, "electronic_permittivity": 3.41, "refractive_index_at_589_nm": 1.87, "refractive_index_at_589_nm_by_polarisation": {"across c": 1.91, "along c": 1.8}, "birefringence_at_long_wavelengths": 0.103, "birefringence_at_589_nm": 0.11, "abbe_number": 45, "onset_of_direct_absorption_at_1_per_μm_eV": 5.36, "onset_above_band_gap_eV": 0.37, "onset_of_direct_absorption_at_10_per_μm_eV": 5.9, "direct_absorption_at_589_nm_per_μm": 0, "efficiency_of_an_ideal_solar_cell_0.5_μm_thick_by_direct_absorption_percent": 0.0}, "ground_state": {"method": "r²SCAN", "program": "dft", "energy_above_hull_meV_per_atom": 27, "magnetic_order": "none"}, "notes_on_the_results": {"notes": ["Every transition is moved up by 1.16 eV, which makes the least direct gap 5.06 eV, as in HSE06. The band gap in HSE06 is 4.99 eV, and without phonons nothing is absorbed between the two.", "The transition across r²SCAN's least direct gap, at Γ, is forbidden or nearly so: its Kane energy 2|p|²/m is under 0.01 eV. The first transition at that point whose mean Kane energy is 1 eV or more lies 0.76 eV higher.", "Direct absorption that is under 1 per μm, but can still matter in a thick piece, begins at the least direct gap of 5.06 eV.", "Some polarisation reaches 1 per μm at 5.29 eV, and at 5.54 eV all of them do, a spread of 0.26 eV. By axis, it is first reached at 5.54 eV across c and 5.29 eV along c.", "Up to 12 eV, the mean ε₂, smoothed, has peaks of 2.9 at 6.2 eV and 9.0 at 10.5 eV.", "The onsets share the error of HSE06's gap. In our tests on crystals other than halides to which it gave 4 to 6 eV, HSE06 missed 14 measured band gaps by 0.4 eV on average, nearly always too narrow, and 28 edges of absorption by as much, either way."]}, "run_times": {"this_property": ["HSE06 single point with band energies (18 atoms, 32 k-points, bands at 1 k-point): 28 s on 16 vCPUs (AMD EPYC).", "r²SCAN single point with independent-particle optics, 2 runs (18 atoms, 75 k-points): 15 s (1 k-point for the optics, 51 empty bands) and 5.7 min (74 empty bands) on 4 vCPUs (AMD EPYC).", "Together these used 31 vCPU-minutes."]}}